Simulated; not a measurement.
{"formula": "C6H5AgN2S", "space_group": "P2_12_12_1", "property": "orbital make-up of the electronic states", "method": {"name": "r²SCAN+rVV10, with Löwdin's projections of the states", "program": "our DFT code", "known_error": "In our tests on 61 crystals, our DFT code and VASP agreed within 0.05 eV on a centre and 1 point on a share nine times in ten, but another choice of orbitals often changes a share by 10 to 60% of itself, and typically moves a centre by 0.1 eV, or by 0.3 for an early metal's d and 0.7 for a metal's p."}, "notes": ["Our DFT code projects the states on free atoms' orbitals, made orthogonal by Löwdin's method, and our own script averages over energy, so counts and shares are approximate.", "A shell's centre is the mean energy of the middle 80% of its filled states, over all its element's atoms, and its marks are the means around their 10% and 90% points. Its count includes its share of the bonds, so a formally empty shell has one too.", "Energies are from the valence-band top, and states are counted down to −12 eV. A shell may have gaps between its marks, so its centre is a mean and needn't be a level. Weight in a distant band can pull a mark far out, and the centre too.", "The shares of the highest filled and the lowest empty state are means over any states that are degenerate with them. Those within 0.3 eV can differ, since a flatter band nearby can outweigh that state.", "The rest of the states lies in shells that aren't named, such as most elements' outer s, or in no orbital, as between the atoms. Most metals' empty p shells aren't projected on, so their neighbours' counts and shares take in part of that weight.", "The remaining notes are on the crystal's structure and ground state.", "r²SCAN+rVV10 puts Cu's and Ag's filled d levels too high, so such a compound's gap is typically 0.6 to 1.1 eV too narrow, and can close."], "caution": "Some of these results are doubtful; see the notes after them.", "structure": {"cell": {"a": 3.853, "b": 10.868, "c": 17.495}, "sites": [["Ag", "4a", 0.1868, 0.22, 0.2719], ["C", "4a", 0.1061, 0.9101, 0.4469], ["C", "4a", 0.1018, 0.9796, 0.3803], ["C", "4a", 0.1126, 0.9215, 0.0091], ["C", "4a", 0.1274, 0.8584, 0.9403], ["C", "4a", 0.212, 0.4825, 0.8127], ["C", "4a", 0.2511, 0.9603, 0.5124], ["N", "4a", 0.2148, 0.5901, 0.8094], ["N", "4a", 0.2315, 0.0939, 0.3769], ["H", "4a", -0.0041, 0.8183, 0.4467], ["H", "4a", -0.0106, 0.9438, 0.3279], ["H", "4a", -0.0038, 0.8796, 0.0591], ["H", "4a", 0.0231, 0.766, 0.9349], ["H", "4a", 0.2575, 0.9087, 0.5654], ["S", "4a", 0.2066, 0.3316, 0.8208]], "relaxed_in": "r²SCAN+rVV10", "starting_structure": "a measured one from the Crystallography Open Database"}, "values": {"filled_shells": {"Ag 4d": {"electrons_per_atom": 9.8, "centre_eV": -2.53, "lower_mark_eV": -4.4, "upper_mark_eV": -1.0}, "C 2p": {"electrons_per_atom": 2.7, "centre_eV": -5.73, "lower_mark_eV": -10.5, "upper_mark_eV": -2.4}, "N 2p": {"electrons_per_atom": 3.7, "centre_eV": -4.69, "lower_mark_eV": -8.7, "upper_mark_eV": -1.3}, "H 1s": {"electrons_per_atom": 0.7, "centre_eV": -7.01, "lower_mark_eV": -11.2, "upper_mark_eV": -4.1}, "S 3p": {"electrons_per_atom": 4.3, "centre_eV": -3.36, "lower_mark_eV": -7.1, "upper_mark_eV": -0.5}}, "shares_within_0.3_eV_of_the_valence_band_top_percent": {"S 3p": 53, "Ag 4d": 29, "N 2p": 16, "C 2p": 1, "the rest": 2}, "shares_within_0.3_eV_of_the_conduction_band_bottom_percent": {"C 2p": 67, "N 2p": 26, "the rest": 7}, "shares_of_the_highest_filled_state_percent": {"S 3p": 55, "Ag 4d": 27, "N 2p": 16, "the rest": 1}, "shares_of_the_lowest_empty_state_percent": {"C 2p": 63, "N 2p": 27, "Ag 4d": 1, "the rest": 8}}, "ground_state": {"method": "r²SCAN+rVV10", "program": "our DFT code", "energy_above_hull_meV_per_atom": 253, "magnetic_order": "none"}, "notes_on_the_results": {"notes": ["What a shell has below the lowest energy that is counted, as in the 2s bands of N, O and F, is left out, so its count can be short. That limit may run through a band here, so the marks and centres of C 2p and H 1s may depend on it.", "The remaining notes are on the crystal's structure and ground state.", "Its volume ends 7% smaller than in the measured structure from which it began. The calculation leaves out thermal and zero-point expansion."]}, "run_times": {"this_property": ["Our DFT code, r²SCAN+rVV10 single point with density of states (60 atoms, 63 k-points, 300-point k-mesh for the density of states): 3.3 min on 16 vCPUs (AMD EPYC)."]}}